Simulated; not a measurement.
{"formula": "KScTeSe", "space_group": "R3m", "property": "Bader charges", "method": {"name": "r²SCAN+rVV10, with Bader's analysis of the density", "program": "our DFT code", "known_error": "In our tests on over 100 crystals, our DFT code's and VASP's mean charges of an element differed by 0.01 e in the median, and by about 0.3 e at most, in perchlorates, where our DFT code's match a calculation with all the electrons."}, "notes": ["A Bader charge is not an oxidation state: in a salt it's usually smaller, and in an alloy it also counts how the atoms share the space.", "Our own script averages the atoms' charges, and gives any maximum of the density on a bond between two like atoms of a non-metal or metalloid to those atoms.", "The values leave out spin–orbit coupling.", "The remaining notes are on the crystal's structure and ground state.", "Without spin–orbit coupling, a narrow gap in r²SCAN+rVV10 of a compound of Sb, Te, Hg or Tl can be too wide as well as too narrow.", "With spin–orbit coupling a gap in r²SCAN+rVV10 is usually too narrow, so it needn't be nearer the real one than the gap without."], "values": {"mean_charges_e": {"K": 0.78, "Sc": 1.77, "Te": -1.21, "Se": -1.34}, "mean_basin_volumes_Å3": {"K": 21.4, "Sc": 11.5, "Te": 44.1, "Se": 37.7}}, "structure": {"cell": {"a": 4.118, "c": 23.435}, "sites": [["K", "3a", 0, 0, 0], ["Sc", "3a", 0, 0, 0.4884], ["Te", "3a", 0, 0, 0.2277], ["Se", "3a", 0, 0, 0.7616]], "relaxed_in": "r²SCAN+rVV10", "starting_structure": "a calculated one from the Open Quantum Materials Database"}, "ground_state": {"method": "r²SCAN+rVV10", "program": "our DFT code", "energy_above_hull_meV_per_atom": 16, "magnetic_order": "none"}, "run_times": {"this_property": ["Our DFT code, r²SCAN+rVV10 single point with Bader charges (4 atoms, 392 k-points): 20 s on 4 vCPUs (Intel Xeon)."]}}